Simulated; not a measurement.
{"formula": "KIn2PuCl6", "space_group": "R3", "property": "magnetic ground state among collinear orders", "method": {"name": "r²SCAN+rVV10", "program": "dft", "known_error": "On compounds of Ce, Yb and the actinides in our tests, it told rightly whether a magnet has a net moment or is an antiferromagnet in 29 of 41, and gave moments to 30 of 43 that have no magnetic order."}, "notes": ["The moments are spins alone, and a site's is that within a sphere whose radius is about 0.4 of its atom's shortest bond.", "The values with spin–orbit coupling rest on a further run, with no atom moved and the spins started along c. All the others leave it out. A small change in an actinide's spin doesn't show that the coupling matters little.", "A partly filled 5f shell has several states in r²SCAN, and a calculation can end in one that is up to 0.1 eV per atom above the lowest, with another gap and another ranking of the magnetic orders.", "The moments on plutonium are the spins alone, without the orbital moment, which opposes the spin and is usually as large or larger. The real moments on plutonium, and their order, may be quite different, or they may vanish. With five 5f electrons plutonium's real moment is about 1 μB at most, and with six it is zero, so a larger spin here doesn't mean a larger real moment.", "r²SCAN puts the filled 5f levels of plutonium too high and the empty ones too low, so the real gap may be much wider than r²SCAN's, as it was by 1.5 to 2 eV in our tests of three dioxides.", "With spin–orbit coupling a gap in r²SCAN+rVV10 is usually too narrow, so it needn't be nearer the real one than the gap without."], "caution": "Some of these results are doubtful; see the notes after them.", "structure": {"cell": {"a": 7.919, "c": 17.37}, "sites": [["K", "3a", 0, 0, 0], ["In", "3a", 0, 0, 0.2373], ["In", "3a", 0, 0, 0.751], ["Pu", "3a", 0, 0, 0.519], ["Cl", "9b", 0.0115, 0.7459, 0.6226], ["Cl", "9b", 0.0736, 0.3347, 0.1128]], "relaxed_in": "r²SCAN+rVV10", "starting_structure": "a calculated one from the Alexandria database"}, "values": {"magnetic_order": "antiferromagnetic", "kind_of_order_is_decided_in_this_method": false, "net_moment_μB_per_formula_unit": 0.0, "site_moments_μB": {"Pu": [4.69, -4.69]}, "with_spin_orbit": {"sizes_of_spin_moments_μB": {"Pu": 4.53}}, "without_it_on_the_same_k_points": {"sizes_of_spin_moments_μB": {"Pu": 4.69}}, "list_of_orders_from_another_structure_or_filling": [{"order": "the ground state's order (spins opposed in 2/3 of the Pu–Pu pairs at 7.47 Å)", "energy_meV_per_magnetic_atom": 0.0}, {"order": "parallel spins", "energy_meV_per_magnetic_atom": 0}, {"order": "spins opposed in 1/3 of the Pu–Pu pairs at 7.47 Å", "energy_meV_per_magnetic_atom": 0.0}, {"order": "spins opposed in all of the Pu–Pu pairs at 7.47 Å", "energy_meV_per_magnetic_atom": 0.1}]}, "ground_state": {"method": "r²SCAN+rVV10", "program": "dft", "energy_above_hull_meV_per_atom": 71}, "notes_on_the_results": {"notes": ["By their coarse meshes of k-points, the list's energies can be several meV off.", "The runs in the list of orders had another structure, spin state or filling of the orbitals than the ground state, so their energies don't measure the coupling of its spins.", "The crystal's relaxation moved far from the starting structure.", "The magnetic order is undecided, since the lowest states are too close to rank with confidence. One of them has a net moment of 5.0 μB per formula unit, and the values are for another. Spins are opposed in 2/3 of the Pu–Pu pairs at 7.38 Å and in 2/3 at 7.92 Å. The spins form alternating (012) layers, 5.4 Å apart. With its spins parallel, the net moment is 5.00 μB per formula unit, which counts the spin outside the spheres too. The spins lie 7.5 Å or more apart and hardly couple, so they would be paramagnetic at all but the lowest temperatures.", "This is the lowest state found from eight collinear starts. The list's distances and energies, per Pu, are from rougher runs with fewer k-points, on the structure to which parallel spins first relaxed. With the two compared states relaxed and with the full k-points, this state lies 0.2 meV per Pu below parallel spins.", "Parallel spins gain 52 meV per Pu by a distortion that changes the crystal's symmetry, to which an opposed order led, and the comparison allows for that. Much of that gain may come from another filling of the f orbitals, and not from the atoms' moves.", "In its magnetic order, a distortion strains the crystal by up to 0.6% and shifts atoms by up to 0.07 Å, which is averaged out in the structure that is given. Before that averaging, Pu has 6 Cl at 2.70 to 2.75 Å."]}}